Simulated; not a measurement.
{"formula": "Zr2Au3Al4", "space_group": "Cmce", "property": "plasma frequency and Fermi velocity", "method": {"name": "r²SCAN", "program": "The DFT code and BoltzTraP2 26.3.1", "known_error": "In our tests on 28 metals, its plasma frequencies missed the measured ones by 13% in the median and were mostly too high, most of all in the magnets Fe and FeSn, at 1.7 and 2.6 times the measured."}, "notes": ["BoltzTraP2 interpolated the bands from 1994 irreducible k-points. The sums over the Fermi surface are at 300 K, without spin–orbit coupling. The plasma frequency is Drude's, unscreened. All electrons are taken to have one mean free path λ, which isn't calculated. Correlations that make electrons heavier are left out."], "values": {"plasma_frequency_eV": 3.29, "rms_fermi_velocity_1e5_m_per_s": 5.07, "resistivity_times_mean_free_path_1e-16_ohm_m2": 24.6, "lowest_plasma_frequency_eV": 2.13, "highest_plasma_frequency_eV": 3.91, "resistivity_times_mean_free_path_along_best_axis_1e-16_ohm_m2": 18.6, "resistivity_times_mean_free_path_along_worst_axis_1e-16_ohm_m2": 64.1}, "structure": {"cell": {"a": 5.63, "b": 15.092, "c": 7.451}, "sites": [["Zr", "8f", 0, 0.0941, 0.3962], ["Au", "4a", 0, 0, 0], ["Au", "8e", 0.25, 0.2608, 0.25], ["Al", "8e", 0.25, 0.4325, 0.25], ["Al", "8f", 0, 0.1729, 0.0183]], "relaxed_in": "r²SCAN", "starting_structure": "a calculated one from the Alexandria database"}, "ground_state": {"method": "r²SCAN", "program": "dft", "energy_above_hull_meV_per_atom": 5, "magnetic_order": "none"}, "notes_on_the_results": {"notes": ["The plasma frequency is 3.91 eV along c, 3.55 along a and 2.13 along b, with a root mean square of 3.29. On their own k-mesh, these sums have 0.28 states per eV and atom at the Fermi level.", "The resistivity times λ is 18.6 × 10⁻¹⁶ Ω m² along c, 19.0 along a and 64.1 along b, with a harmonic mean of 24.6."]}, "run_times": {"this_property": ["r²SCAN single point with band energies, 10 runs (18 atoms, 160 k-points): from 12 s (bands at 50 k-points) to 60 s (bands at 997 k-points) on 16 vCPUs (AMD EPYC), summing to 5.9 min.", "BoltzTraP2, band interpolation and Boltzmann transport, 5 runs (18 atoms, 7 bands): from 3 s (50 irreducible k-points) to 22 s (1,994 irreducible k-points) on 4 vCPUs, summing to 39 s.", "Together these used 98 vCPU-minutes."]}}